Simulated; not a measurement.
{"material": "amorphous Ti₀.₈Y₀.₂O₁.₉ on GaN", "family": "amorphous insulators on GaN and silicon carbide", "design": {"channel": "GaN", "host": "Ti", "guest": "Y", "share": 0.2, "nitrogen": 0}, "what": "one cell of amorphous Ti₀.₈Y₀.₂O₁.₉", "formula": "Ti32Y8O76", "method": "Quenched from the melt with the learned potential PET-MAD, which also gave the vibrations, and relaxed with its cell in r²SCAN (our DFT code). The gap with vibrations is from one snapshot, so its difference from the gap at rest is noisy. A gap is at Γ. It passes over one filled level for every 20 anions, and up to as many empty ones that are spread over fewer than ten atoms. The number of empty levels that are passed over is 0 in r²SCAN, 0 in HSE06, and in dielectric-dependent PBE0 0 at rest and 2 in the snapshot. So those four gaps may not all end on the same level. With no empty level passed over in each, and the same filled ones, the gaps would be 3.34, 4.54, 4.89 and 4.40 eV. Our DFT code is version 0.2.0, and VASP is version 6.6.1, in our patched build r10. PET-MAD gives forces in two ways, as the gradient of its energy and by a quicker direct prediction, which needn't agree with it. This cell was quenched with the gradient, and the glasses in the method's own check against measurements with the direct forces. The optical permittivity is from r²SCAN in VASP.", "check_against_measurements": {"summary": "Barriers for holes were compared with 18 photoemission values from three groups, mostly of simple oxides on GaN. A change of insulator within one group's values was 0.63 eV off, against 1.03 eV for predicting no change, but among the metal oxides alone it was hardly better than predicting no change. Barriers for electrons failed the same check (1.6 eV off, no better than no change), and oxynitrides, the interface's own dipole and the other properties are unchecked.", "properties": {"barrier for holes": {"bar": "missed, with an error in a change of 0.63 eV, where 0.5 was allowed and predicting no change gives 1.03", "least_change_taken_as_resolved": "0.65 eV"}}, "failed": {"barrier for electrons": "an error in a change of 1.63 eV, against a bar of 0.50 and 1.60 for predicting no change"}}, "known_limit": "Against 12 measured cases on GaN and SiC, ten of this method's conduction edges were within about 0.8 eV, as often high as low. MgO's was about 3 eV too low, and that of an oxide of Al and Ti 1.5 eV too high. So a change in the barrier for electrons between insulators was no better than predicting none.", "caveats": ["By our own rule, a cell is partly crystallised if its cations' strongest Bragg peak is over half a perfect crystal's. Glassy ones have 0.15 to 0.4 of it, and some lie between.", "The hybrid's gaps of these glasses can miss those of real films by about 2 eV either way. Silica's is 9.9 eV against a measured 8.9 (Afanas'ev and Stesmans, 2000), and MgO's barriers on GaN are 2.3 eV for holes and 0.1 for electrons, against a measured 1.2 and 2.8 (Supardan and colleagues, 2019)."], "quench_ps": 14.7, "partly_crystallised": false, "density_g_cm3": 4.004, "optical_permittivity_zz": 4.85, "gap_ev": {"r2scan": 3.342, "hse06": 4.544, "dielectric_dependent_pbe0": 4.887, "dielectric_dependent_pbe0_with_vibrations": 4.587}, "cations": {"Ti": {"anions_around": 5.625, "median_bond_angstrom": 1.921}, "Y": {"anions_around": 7.125, "median_bond_angstrom": 2.348}}, "largest_force_left_ev_angstrom": 0.036, "structure_from_learned_potential": {"lattice_angstrom": [[11.27, 0.0, 0.0], [0.0, 11.27, 0.0], [0.0, 0.0, 11.27]], "sites_fractional": [["O", 0.7937, 0.3327, 0.4306], ["Ti", 0.2915, 0.077, 0.514], ["O", 0.0346, 0.5194, 0.8388], ["O", 0.4538, 0.2939, 0.8886], ["Ti", 0.2848, 0.3152, 0.9815], ["O", 0.9573, 0.177, 0.0479], ["Y", 0.8825, 0.7904, 0.5173], ["O", 0.2196, 0.7171, 0.0005], ["Ti", 0.3602, 0.6445, 0.0011], ["O", 0.3056, 0.9, 0.8559], ["O", 0.3009, 0.1775, 0.6926], ["Ti", 0.2918, 0.3313, 0.3923], ["O", 0.3717, 0.1883, 0.3329], ["Y", 0.0062, 0.2888, 0.4651], ["O", 0.3205, 0.9866, 0.1641], ["O", 0.5268, 0.6564, 0.6535], ["Ti", 0.5823, 0.9595, 0.4761], ["Ti", 0.5816, 0.095, 0.689], ["O", 0.0822, 0.3748, 0.6504], ["Y", 0.6959, 0.9902, 0.1878], ["O", 0.1453, 0.3494, 0.3282], ["O", 0.6825, 0.1829, 0.9434], ["O", 0.7119, 0.3815, 0.0933], ["O", 0.2374, 0.9767, 0.4021], ["O", 0.543, 0.0524, 0.0814], ["Y", 0.7079, 0.6104, 0.6992], ["O", 0.1639, 0.3626, 0.0772], ["O", 0.892, 0.9829, 0.1793], ["Ti", 0.0358, 0.0996, 0.9161], ["O", 0.6668, 0.1411, 0.5128], ["O", 0.6473, 0.6046, 0.0563], ["Ti", 0.1051, 0.8897, 0.6396], ["O", 0.2548, 0.9617, 0.6298], ["O", 0.7487, 0.9343, 0.4524], ["O", 0.5532, 0.0531, 0.3152], ["O", 0.4718, 0.771, 0.9816], ["O", 0.4105, 0.6287, 0.1594], ["Ti", 0.4239, 0.0973, 0.1927], ["Y", 0.1056, 0.5753, 0.533], ["O", 0.2874, 0.6314, 0.4562], ["O", 0.4045, 0.422, 0.6914], ["Ti", 0.9721, 0.6631, 0.803], ["Ti", 0.9613, 0.1275, 0.2152], ["O", 0.7462, 0.8914, 0.0074], ["Ti", 0.9718, 0.3805, 0.7799], ["Ti", 0.5312, 0.2094, 0.4129], ["Y", 0.466, 0.7975, 0.77], ["O", 0.2585, 0.4287, 0.529], ["O", 0.4584, 0.0883, 0.5316], ["O", 0.5989, 0.8159, 0.1789], ["O", 0.904, 0.9922, 0.9049], ["Ti", 0.8003, 0.2518, 0.0246], ["O", 0.3984, 0.2181, 0.0814], ["O", 0.1169, 0.7684, 0.7556], ["Ti", 0.2694, 0.0531, 0.8016], ["Ti", 0.8008, 0.527, 0.4351], ["O", 0.3144, 0.7816, 0.2751], ["O", 0.6469, 0.7891, 0.8429], ["O", 0.8198, 0.6091, 0.8734], ["O", 0.5597, 0.925, 0.6325], ["Ti", 0.2877, 0.6129, 0.2998], ["Ti", 0.0661, 0.4214, 0.1928], ["O", 0.1043, 0.0737, 0.2345], ["Ti", 0.5211, 0.1618, 0.954], ["Ti", 0.6289, 0.7625, 0.0174], ["O", 0.7711, 0.1796, 0.1826], ["O", 0.0035, 0.2241, 0.824], ["O", 0.6199, 0.4829, 0.848], ["O", 0.9947, 0.7697, 0.9368], ["O", 0.9173, 0.12, 0.3881], ["O", 0.1343, 0.5747, 0.2678], ["O", 0.847, 0.8056, 0.7294], ["O", 0.6652, 0.4585, 0.5535], ["Ti", 0.8435, 0.0704, 0.5209], ["Ti", 0.4809, 0.7587, 0.2796], ["O", 0.0858, 0.7807, 0.5265], ["O", 0.87, 0.7508, 0.1311], ["O", 0.5959, 0.3015, 0.2894], ["O", 0.8565, 0.3748, 0.9286], ["O", 0.2395, 0.3714, 0.8348], ["Ti", 0.2533, 0.3339, 0.6742], ["O", 0.9422, 0.3121, 0.2423], ["Ti", 0.1531, 0.8393, 0.9145], ["Ti", 0.7621, 0.3304, 0.2716], ["O", 0.4816, 0.0649, 0.8222], ["Ti", 0.4533, 0.4566, 0.8393], ["O", 0.7256, 0.0329, 0.7346], ["Ti", 0.1951, 0.9262, 0.2544], ["O", 0.7457, 0.6581, 0.5143], ["O", 0.9621, 0.9702, 0.5832], ["O", 0.2206, 0.1486, 0.9254], ["O", 0.3589, 0.4512, 0.3004], ["Ti", 0.9299, 0.8785, 0.0508], ["O", 0.3921, 0.6142, 0.8409], ["O", 0.5036, 0.8405, 0.4168], ["Ti", 0.7342, 0.3158, 0.6052], ["O", 0.9632, 0.5298, 0.1389], ["O", 0.5183, 0.6168, 0.3476], ["O", 0.8316, 0.4114, 0.6999], ["O", 0.0919, 0.9503, 0.0215], ["Y", 0.4583, 0.5308, 0.5258], ["O", 0.1102, 0.9986, 0.7935], ["O", 0.1979, 0.2086, 0.4995], ["Ti", 0.7406, 0.4986, 0.9589], ["O", 0.9499, 0.6295, 0.6461], ["O", 0.7345, 0.4972, 0.2888], ["Ti", 0.982, 0.6772, 0.2218], ["O", 0.9094, 0.6697, 0.3627], ["O", 0.621, 0.2519, 0.7025], ["O", 0.459, 0.3283, 0.4829], ["Y", 0.5402, 0.4823, 0.1974], ["O", 0.8745, 0.2073, 0.6019], ["O", 0.9594, 0.4764, 0.4559], ["Ti", 0.7763, 0.9093, 0.8271], ["O", 0.0772, 0.8157, 0.2234], ["O", 0.3837, 0.4655, 0.0058]]}, "structure_after_r2scan": {"lattice_angstrom": [[10.773, -0.014, -0.125], [-0.014, 11.459, 0.052], [-0.125, 0.052, 11.622]], "sites_fractional": [["O", 0.8076, 0.3433, 0.4296], ["Ti", 0.2529, 0.0497, 0.4995], ["O", 0.0527, 0.5055, 0.8733], ["O", 0.4721, 0.3035, 0.894], ["Ti", 0.3033, 0.3336, 0.9901], ["O", 0.964, 0.174, 0.0518], ["Y", 0.8832, 0.8071, 0.4555], ["O", 0.2486, 0.7338, 0.0057], ["Ti", 0.3883, 0.6521, 0.0021], ["O", 0.3213, 0.9022, 0.8464], ["O", 0.2889, 0.1818, 0.6858], ["Ti", 0.2787, 0.3261, 0.386], ["O", 0.3626, 0.2045, 0.3067], ["Y", 0.0161, 0.3059, 0.4854], ["O", 0.3315, 0.9684, 0.1759], ["O", 0.5295, 0.6501, 0.6508], ["Ti", 0.5649, 0.9695, 0.4704], ["Ti", 0.5924, 0.0954, 0.693], ["O", 0.082, 0.3795, 0.675], ["Y", 0.6918, 0.9966, 0.1943], ["O", 0.1244, 0.3548, 0.3205], ["O", 0.6895, 0.1791, 0.949], ["O", 0.7004, 0.3766, 0.0957], ["O", 0.1989, 0.9458, 0.3925], ["O", 0.5389, 0.0543, 0.0795], ["Y", 0.7274, 0.6083, 0.7022], ["O", 0.1669, 0.3654, 0.0754], ["O", 0.8935, 0.9841, 0.1801], ["Ti", 0.0512, 0.1002, 0.9269], ["O", 0.6488, 0.1352, 0.5099], ["O", 0.6538, 0.5929, 0.071], ["Ti", 0.0641, 0.8747, 0.6655], ["O", 0.2178, 0.9658, 0.6324], ["O", 0.7402, 0.95, 0.4203], ["O", 0.544, 0.0597, 0.3052], ["O", 0.5139, 0.7596, 0.9687], ["O", 0.4164, 0.6344, 0.1608], ["Ti", 0.419, 0.0977, 0.1879], ["Y", 0.1076, 0.5788, 0.5817], ["O", 0.2711, 0.6126, 0.4629], ["O", 0.4047, 0.4301, 0.6844], ["Ti", 0.992, 0.6473, 0.8402], ["Ti", 0.9634, 0.1316, 0.2137], ["O", 0.7422, 0.8862, 0.9925], ["Ti", 0.9732, 0.3766, 0.8042], ["Ti", 0.5154, 0.2079, 0.405], ["Y", 0.4824, 0.7879, 0.7665], ["O", 0.2281, 0.3995, 0.526], ["O", 0.421, 0.0748, 0.4896], ["O", 0.6045, 0.8144, 0.1904], ["O", 0.9108, 0.9941, 0.9263], ["Ti", 0.8011, 0.2543, 0.0385], ["O", 0.3962, 0.2198, 0.0745], ["O", 0.1303, 0.7548, 0.7741], ["Ti", 0.271, 0.05, 0.7892], ["Ti", 0.8041, 0.5341, 0.4351], ["O", 0.3005, 0.7671, 0.2822], ["O", 0.6818, 0.7909, 0.7876], ["O", 0.8248, 0.6138, 0.8926], ["O", 0.5486, 0.944, 0.6263], ["Ti", 0.2772, 0.605, 0.3093], ["Ti", 0.0614, 0.4247, 0.1795], ["O", 0.1137, 0.0732, 0.2262], ["Ti", 0.5212, 0.1627, 0.9528], ["Ti", 0.6654, 0.7549, 0.0566], ["O", 0.7662, 0.1776, 0.1869], ["O", 0.006, 0.2233, 0.8352], ["O", 0.6232, 0.4914, 0.851], ["O", 0.007, 0.7695, 0.9574], ["O", 0.9213, 0.1404, 0.3778], ["O", 0.125, 0.5748, 0.2435], ["O", 0.9111, 0.8491, 0.7382], ["O", 0.6737, 0.4683, 0.549], ["Ti", 0.8401, 0.079, 0.4982], ["Ti", 0.4735, 0.7551, 0.2836], ["O", 0.0588, 0.7675, 0.55], ["O", 0.8414, 0.7517, 0.1213], ["O", 0.5927, 0.3006, 0.2944], ["O", 0.8583, 0.3747, 0.9405], ["O", 0.2609, 0.3773, 0.8409], ["Ti", 0.2578, 0.335, 0.6835], ["O", 0.9283, 0.3199, 0.2104], ["Ti", 0.1698, 0.8452, 0.9181], ["Ti", 0.7629, 0.333, 0.2759], ["O", 0.4824, 0.0779, 0.8171], ["Ti", 0.4522, 0.4597, 0.8342], ["O", 0.7367, 0.0393, 0.7425], ["Ti", 0.1834, 0.9205, 0.2397], ["O", 0.7728, 0.6682, 0.5204], ["O", 0.9503, 0.9726, 0.5546], ["O", 0.2293, 0.1384, 0.9144], ["O", 0.3512, 0.4515, 0.3018], ["Ti", 0.9362, 0.8842, 0.0525], ["O", 0.3892, 0.6114, 0.8435], ["O", 0.4971, 0.8434, 0.4126], ["Ti", 0.7396, 0.3211, 0.6053], ["O", 0.9443, 0.5299, 0.1186], ["O", 0.5097, 0.6188, 0.3544], ["O", 0.8304, 0.4025, 0.712], ["O", 0.1104, 0.9508, 0.0306], ["Y", 0.4662, 0.5275, 0.5246], ["O", 0.1058, 0.9878, 0.8088], ["O", 0.1792, 0.186, 0.4681], ["Ti", 0.743, 0.4981, 0.9697], ["O", 0.9443, 0.6138, 0.6964], ["O", 0.7288, 0.4938, 0.2911], ["Ti", 0.9662, 0.6678, 0.1989], ["O", 0.8937, 0.6607, 0.3354], ["O", 0.6208, 0.2551, 0.6904], ["O", 0.4462, 0.3237, 0.4797], ["Y", 0.5362, 0.4787, 0.1976], ["O", 0.8711, 0.2071, 0.5924], ["O", 0.9657, 0.4979, 0.4792], ["Ti", 0.7912, 0.9099, 0.8242], ["O", 0.0567, 0.8118, 0.2036], ["O", 0.3994, 0.4704, 0.0146]]}, "run_times": ["r²SCAN and HSE06 on the channel's crystal in our DFT code (4 atoms): 11 s on 16 vCPUs (Intel Xeon).", "melt and quench of the insulator on the channel with PET-MAD, 10 runs (293 atoms): 1,028 to 1,683 s each on 16 vCPUs (AMD EPYC).", "r²SCAN relaxation of the stack in our DFT code, 10 runs (383 atoms): 350 to 833 s each on 16 vCPUs (AMD EPYC).", "melt, quench and vibrations of the glass with PET-MAD, on its energy's gradient, 6 runs (116 atoms): 3,520 to 4,761 s each on 4 vCPUs (AMD EPYC).", "r²SCAN relaxation of the glass in our DFT code, 6 runs (116 atoms): 169 to 1,050 s each on 16 vCPUs (AMD EPYC, Intel Xeon).", "levels of the glass in our DFT code, once with HSE06 and twice with dielectric-dependent PBE0, 6 runs (116 atoms): 367 to 795 s each on 16 vCPUs (AMD EPYC, Intel Xeon)."]}